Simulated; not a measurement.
{"formula": "Sr2HfGeO6", "space_group": "P4/mmm", "property": "surface energy and band edges", "of": {"face": "(1 1 0)", "termination": "half a plane of O, with Sr2HfGeO2 at 1.42 Å beneath it as cut"}, "method": {"name": "r²SCAN on a slab, with HSE06 for the band edges that are marked so", "program": "dft", "known_error": "In our tests on ten faces, ionisation energies were on average 0.4 eV off in HSE06 and 0.8 in r²SCAN, and up to 1.1 and 1.7 too low (MgO), and seven faces' affinities 0.3 and 0.4 eV off on average, and up to 0.9 and 1.2; the surface energy is untested."}, "notes": ["The cut leaves half of one plane on each side, and a face that ends in a whole plane can have very different values.", "The cut breaks 27.1 Sr–O (2.71 to 2.89 Å), 4.5 Ge–O (2.01 Å) and 4.5 Hf–O (2.01 Å) bonds per nm², for the two new faces together.", "The slab is bare and stoichiometric. A learned potential (PET-OMat) chose its cut and starting positions, from which r²SCAN relaxed it, with its middle held. A reconstruction may have been missed.", "The values leave out spin–orbit coupling.", "The remaining notes are on the crystal's structure and ground state.", "The gap in r²SCAN is typically 20 to 30% too narrow, by our tests."], "caution": "Some of these results are doubtful; see the notes after them.", "values": {"surface_energy_J_per_m2": 1.12, "ionisation_energy_eV": 6.66, "electron_affinity_eV": 3.76, "ionisation_energy_hse06_eV": 7.38, "electron_affinity_hse06_eV": 3.41, "gap_at_face_eV": 2.9, "tensile_surface_stress_averaged_over_directions_N_per_m": 0.2, "outer_atoms_move_out_from_slab_middle_A": {"O": -0.34}}, "structure": {"cell": {"a": 4.02, "c": 7.783}, "sites": [["Sr", "2g", 0, 0, 0.2667], ["Hf", "1c", 0.5, 0.5, 0], ["Ge", "1d", 0.5, 0.5, 0.5], ["O", "2e", 0, 0.5, 0.5], ["O", "2f", 0, 0.5, 0], ["O", "2h", 0.5, 0.5, 0.267]], "relaxed_in": "r²SCAN", "starting_structure": "a calculated one from the Alexandria database", "slab": {"atoms": 60, "thickness_A": 17.1, "surface_cell": {"a": 5.68, "b": 7.78, "gamma": 90.0}}}, "ground_state": {"method": "r²SCAN", "program": "dft", "energy_above_hull_meV_per_atom": 69, "magnetic_order": "none"}, "notes_on_the_results": {"notes": ["Relaxed in a learned potential, the crystal itself gains a little by distorting, which may have lowered this surface energy by up to 0.10 J/m².", "The surface stress isn't converged with thickness: a thinner slab gives 0.6 N/m."]}, "run_times": {"this_property": ["The learned potential PET-OMat, first guess at the structure, which DFT may not use (10 atoms): 9 s on 4 vCPUs (Intel Xeon).", "The learned potential PET-OMat, screening and relaxations of candidate slabs, 3 runs (at most 128 atoms): from 56 s (1 face) to 13 min (12 faces) on 16 vCPUs (AMD EPYC), summing to 16 min.", "r²SCAN single point, 3 runs (cell with vacuum): from 13 s (50 atoms, 15 k-points) to 20 s (60 atoms, 12 k-points) on 16 vCPUs (AMD EPYC), summing to 46 s.", "r²SCAN single point, 11 runs: from 6 s (10 atoms, 100 k-points) to 85 s (40 atoms, 12 k-points, cell with vacuum) on 4 vCPUs (Intel Xeon), summing to 5.6 min.", "r²SCAN relaxation in a fixed cell, 5 runs (cell with vacuum): from 11 s (30 atoms, 12 k-points, 5 steps) to 25 s (60 atoms, 9 k-points, 8 steps) on 16 vCPUs, summing to 89 s.", "r²SCAN relaxation in a fixed cell (20 atoms, 16 k-points, cell with vacuum, 6 steps): 33 s on 4 vCPUs (Intel Xeon).", "r²SCAN single point with band energies, 3 runs (cell with vacuum): from 26 s (30 atoms, 25 k-points, bands at 23 k-points) to 53 s (60 atoms, 12 k-points, bands at 22 k-points) on 16 vCPUs, summing to 1.8 min.", "r²SCAN single point with band energies, 2 runs (10 atoms, bands at 1 k-point): 10 s (64 k-points) and 14 s (75 k-points) on 4 vCPUs (Intel Xeon).", "HSE06 single point with band energies (10 atoms, 64 k-points, bands at 1 k-point): 11 s on 16 vCPUs (AMD EPYC).", "HSE06 single point, 3 runs (cell with vacuum): from 8 s (20 atoms, 9 k-points) to 1.7 min (40 atoms, 6 k-points) on 16 vCPUs, summing to 2.2 min.", "Together these used 6.4 vCPU-hours.", "These runs were for 3 cuts of its faces together."]}}